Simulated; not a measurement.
{"material": "Pnma NiSi(011) on Cmcm LaRh(010)", "family": "joints between two conductors", "design": {"substrate": "LaRh", "film": "NiSi", "fit": 1}, "method": "One abrupt interface between two stoichiometric slabs in vacuum, at 0 K, with the film strained to the substrate. Indices are on the axes of each space group's standard setting. Each crystal was relaxed beforehand in r²SCAN+rVV10 in VASP. The learned potential PET-MAD ranked its faces and endings, and with D3 chose the arrangement, and but for magnetic metals and some other magnets set the film's thinning and inner displacements and each slab's far face, which DFT holds as they are. r²SCAN+rVV10 in our DFT code (PAW, 480 eV, dipole correction) relaxed up to 6 Å on each side of the interface, and the same atoms of each slab alone, for up to three pairs of endings. The values are those of the pair with the highest work of separation less the cost of its two cuts, which is the potential's less what the bare slabs gain in DFT.", "check_against_measurements": {"summary": "The works were compared with published values for 30 pairs. The 6 pairs of solid elements, whose values rest on estimated surface energies, were 0.27 J/m² off (root mean square), but the 24 of a metal on a carbide, nitride or boride, mostly measured as liquid drops and then raised by 28% (the median by which the solid metals' calculated surface energies exceed their liquids' measured surface tensions), were 1.3 J/m² too high on average, and their differences hardly beat predicting none (1.15 against 1.26 J/m²). The work functions of 41 faces, nearly all of elements, were 0.31 eV off, and 0.11 eV too low on average. Works between other compounds, and the distance, are unchecked. About a fifth of the library was added after this comparison: most of its magnets, ordered alloys and semimetals, every crystal of over 24 atoms, and those with Pr, Nd or a noble gas.", "properties": {"work of separation": {"bar": "missed, with an error in a change of 1.18 J/m², against a bar of 0.45 and 1.44 for predicting no change", "least_change_taken_as_resolved": "1.45 J/m²"}, "contact potential": {"bar": "missed, with an error in a change of 0.41 eV, against a bar of 0.30 and 0.82 for predicting no change", "least_change_taken_as_resolved": "0.45 eV"}}}, "warnings": ["Nothing tests how far the two crystals would react in time, or whether this interface could be grown. Other faces, endings or oxygen contents can give very different values."], "substrate": {"formula": "LaRh", "space_group": "Cmcm", "lattice_lengths_A": [3.966, 11.513, 4.098], "face": "(010)", "cells_in_the_ending": 1, "outer_planes_before_relaxing": "La, Rh at 0.6 Å, Rh at 2.6 Å", "on_the_relaxed_bare_face": "each element's outermost atom lies at a depth of 0.0 Å for La and 0.6 Å for Rh", "bare_work_function_eV": 2.88}, "film": {"formula": "NiSi", "space_group": "Pnma", "lattice_lengths_A": [5.109, 3.329, 5.567], "face": "(011)", "cells_in_the_ending": 1, "outer_planes_before_relaxing": "Si₂, Ni₂ at 0.8 Å, Ni₂ at 1.1 Å, Si₂ at 1.9 Å", "on_the_relaxed_bare_face": "each element's outermost atom lies at a depth of 0.0 Å for Si and 0.8 Å for Ni", "note": "The lattice lengths are the unstrained crystal's, and the bare levels the strained film's.", "bare_work_function_eV": 4.79}, "fit": "4 cells of NiSi(011) on 8 of LaRh(010), with [1-11] along [001], in 130.0 Å² and 224 atoms; the film is strained by −0.1% and −1.8% in the plane and +1.1% along its normal", "values": {"work_of_separation_J_per_m2": 2.77, "shortest_distance_across_A": 2.37, "contact_potential_eV": 1.9}, "standard_errors": {}, "definitions": {"work_of_separation_J_per_m2": "The energy to part the interface into two relaxed slabs, with the film still strained.", "shortest_distance_across_A": "The shortest distance between an atom of the substrate and one of the film.", "contact_potential_eV": "The film's work function less the substrate's, on the bare faces that join."}, "search": ["the learned potential PET-MAD, with D3's dispersion, relaxed 32 placings, and has a work of separation of 3.05 J/m² for this one", "LaRh ends, before relaxing and in one cell of its face, in La, Rh at 0.6 Å, Rh at 2.6 Å", "NiSi ends, before relaxing and in one cell of its face, in Si₂, Ni₂ at 0.8 Å, Ni₂ at 1.1 Å, Si₂ at 1.9 Å"], "other_endings": [], "bonding": "shortest distance across 2.37 Å (Si–Rh, the film's atom first); contacts within 1.17 times their covalent radii and 0.7 Å of both atoms' shortest: Si–Rh 6.9 per nm² at 2.37–2.53 Å, Ni–Rh 1.5 per nm² at 2.80–2.95 Å, Si–La 9.2 per nm² at 2.87–3.67 Å, Ni–La 13.8 per nm² at 2.89–3.63 Å", "structure": {"cell_A": [[0.0, 8.196, 0.0], [-15.864, -4.098, 0.0], [0.0, 0.0, 38.4]], "symbols": "La Rh Rh La La Rh Rh La La Rh Rh La La Rh Rh La La Rh Rh La La Rh Rh La La Rh Rh La La Rh Rh La La Rh Rh La La Rh Rh La La Rh Rh La La Rh Rh La La Rh Rh La La Rh Rh La La Rh Rh La La Rh Rh La Si Si Ni Ni Ni Ni Si Si Si Si Ni Ni Ni Ni Si Si Si Si Ni Ni Ni Ni Si Si Si Si Ni Ni Ni Ni Si Si Si Si Ni Ni Ni Ni Si Si Si Si Ni Ni Ni Ni Si Si Si Si Ni Ni Ni Ni Si Si Si Si Ni Ni Ni Ni Si Si Si Si Ni Ni Ni Ni Si Si Si Si Ni Ni Ni Ni Si Si Si Si Ni Ni Ni Ni Si Si Si Si Ni Ni Ni Ni Si Si Si Si Ni Ni Ni Ni Si Si Si Si Ni Ni Ni Ni Si Si Si Si Ni Ni Ni Ni Si Si Si Si Ni Ni Ni Ni Si Si Si Si Ni Ni Ni Ni Si Si Si Si Ni Ni Ni Ni Si Si Si Si Ni Ni Ni Ni Si Si Si Si Ni Ni Ni Ni Si Si", "substrate_atoms": 64, "positions_from_the_learned_potential_A": [[-9.92, 1.03, 7.33], [-7.94, 3.07, 7.9], [-11.9, 1.02, 9.91], [-9.92, 3.08, 10.43], [-11.95, 1.13, 13.08], [-9.88, 3.05, 13.51], [-10.0, 0.89, 15.73], [-8.06, 2.7, 16.05], [-9.92, 5.13, 7.33], [-7.94, -1.03, 7.9], [-11.9, -3.07, 9.91], [-9.92, -1.02, 10.43], [-11.89, -2.96, 12.95], [-9.95, -0.91, 13.54], [-9.65, 5.58, 15.73], [-7.52, -0.82, 16.05], [-5.95, 1.03, 7.33], [-3.98, 3.07, 7.9], [-7.93, 1.02, 9.91], [-5.95, 3.08, 10.43], [-7.95, 0.98, 12.86], [-5.96, 2.96, 13.41], [-5.72, 1.01, 15.47], [-3.8, 3.01, 16.07], [-5.95, 5.13, 7.33], [-3.98, -1.03, 7.9], [-7.93, 5.12, 9.91], [-5.95, -1.02, 10.43], [-8.01, 5.12, 12.97], [-5.94, -1.12, 13.38], [-6.23, 4.84, 15.46], [-4.22, 6.6, 15.89], [-1.99, 1.03, 7.33], [-0.01, 3.07, 7.9], [-3.97, 1.02, 9.91], [-1.99, 3.08, 10.43], [-3.97, 0.95, 12.9], [-2.04, 2.86, 13.38], [-2.3, 0.76, 15.7], [-0.1, 3.17, 15.54], [-1.99, 5.13, 7.33], [-0.01, 7.17, 7.9], [-3.97, 5.12, 9.91], [-1.99, 7.17, 10.43], [-4.0, 5.01, 12.78], [-2.04, 7.15, 13.44], [-2.0, 5.05, 15.27], [-0.25, 7.25, 16.13], [-13.89, -3.07, 7.33], [-11.91, -1.03, 7.9], [-0.0, 1.02, 9.91], [-13.89, -1.02, 10.43], [-15.84, -3.16, 12.9], [-13.86, -1.02, 13.53], [-13.96, -3.08, 16.04], [-12.31, -0.75, 16.21], [-13.89, 1.03, 7.33], [-11.91, 3.07, 7.9], [-0.0, 5.12, 9.91], [-13.89, 3.08, 10.43], [-15.77, 1.17, 12.87], [-13.82, 3.3, 13.64], [-13.76, 1.9, 16.03], [-11.38, 3.69, 16.0], [-13.45, -0.64, 31.07], [-10.82, -2.7, 31.07], [-15.32, 0.38, 30.33], [-15.3, -3.71, 30.32], [-12.89, -2.63, 30.08], [-13.0, 1.38, 30.08], [-14.85, -1.7, 29.35], [-13.41, 3.51, 29.35], [-14.35, 0.64, 28.32], [-11.84, -1.51, 28.32], [-12.33, 4.64, 27.55], [-0.35, 1.63, 27.55], [-13.9, -1.38, 27.22], [-9.99, -2.45, 27.22], [-15.82, -0.44, 26.42], [-14.39, -3.43, 26.42], [-11.44, 5.05, 25.48], [-12.87, -0.15, 25.48], [-13.37, -2.19, 24.68], [-13.3, 1.96, 24.68], [-14.94, -0.04, 24.34], [-11.04, -1.12, 24.34], [-12.9, 3.99, 23.54], [-15.44, -2.08, 23.54], [-12.48, -1.82, 22.6], [-13.92, 1.18, 22.59], [-14.42, -0.86, 21.79], [-14.36, 3.26, 21.76], [-12.01, 4.34, 21.47], [-12.08, 0.19, 21.5], [-13.94, -2.87, 20.76], [-0.55, 3.36, 20.55], [-13.49, -0.58, 19.65], [-10.85, -2.78, 19.69], [-11.42, 3.37, 18.98], [-15.3, -3.76, 19.17], [-12.92, -2.74, 18.77], [-12.97, 1.38, 18.63], [-14.83, -1.91, 17.98], [-13.59, 3.46, 17.9], [-1.55, 0.39, 31.07], [-14.78, 2.42, 31.07], [-3.42, 1.4, 30.33], [-3.4, 5.51, 30.32], [-0.99, 6.59, 30.08], [-1.1, 2.41, 30.08], [-2.95, -0.67, 29.35], [-1.51, 4.54, 29.35], [-2.45, 1.67, 28.32], [-15.81, 3.61, 28.32], [-0.43, 5.67, 27.55], [-4.31, 6.76, 27.55], [-2.0, -0.36, 27.22], [-13.96, 2.67, 27.22], [-3.92, 0.59, 26.42], [-2.49, 5.79, 26.42], [-15.41, 1.98, 25.48], [-0.97, 0.88, 25.48], [-1.47, 7.03, 24.68], [-1.4, 2.98, 24.68], [-3.04, 0.99, 24.34], [-15.0, 4.01, 24.34], [-1.0, 5.01, 23.54], [-3.54, 7.14, 23.54], [-0.58, 7.42, 22.61], [-1.99, 2.26, 22.61], [-2.52, 0.2, 21.87], [-2.43, 4.32, 21.76], [-0.13, 5.4, 21.45], [-0.18, 1.26, 21.52], [-2.08, 6.38, 20.78], [-4.56, 0.34, 20.76], [-1.57, 0.59, 19.82], [-14.86, 2.27, 19.65], [-15.37, 0.31, 18.59], [-3.37, 5.71, 18.92], [-1.08, 6.66, 18.84], [-1.17, 2.49, 18.51], [-2.76, -0.2, 17.92], [-1.66, 4.77, 17.68], [-5.52, 5.51, 31.07], [-2.88, 3.45, 31.07], [-7.39, -1.67, 30.33], [-7.37, 2.44, 30.32], [-4.96, 3.52, 30.08], [-5.07, -0.67, 30.08], [-6.92, 4.45, 29.35], [-5.48, 1.46, 29.35], [-6.42, -1.4, 28.32], [-3.91, 4.64, 28.32], [-4.4, 2.59, 27.55], [-8.28, 3.68, 27.55], [-5.97, 4.77, 27.22], [-2.06, 3.7, 27.22], [-7.89, 5.71, 26.42], [-6.46, 2.72, 26.42], [-3.51, 3.0, 25.48], [-4.93, 6.0, 25.48], [-5.44, 3.95, 24.68], [-5.37, -0.09, 24.68], [-7.01, 6.11, 24.34], [-3.1, 5.03, 24.34], [-4.96, 1.94, 23.54], [-7.51, 4.06, 23.54], [-4.53, 4.38, 22.6], [-5.99, -0.84, 22.61], [-6.47, 5.31, 21.79], [-6.42, 1.26, 21.8], [-4.05, 2.39, 21.49], [-4.18, 6.41, 21.47], [-5.99, 3.29, 20.74], [-8.51, 5.37, 20.66], [-5.49, 5.63, 19.67], [-2.94, 3.59, 19.6], [-3.55, 1.53, 19.05], [-7.31, 2.56, 18.96], [-5.04, 3.56, 18.74], [-4.99, -0.54, 18.75], [-6.77, 4.71, 17.78], [-5.61, 1.45, 17.84], [-9.48, 2.44, 31.07], [-6.85, 0.37, 31.07], [-11.36, 3.45, 30.33], [-11.33, -0.63, 30.32], [-8.93, 0.45, 30.08], [-9.04, 4.46, 30.08], [-10.88, 1.37, 29.35], [-9.45, -1.61, 29.35], [-10.38, 3.72, 28.32], [-7.87, 1.56, 28.32], [-8.37, -0.48, 27.55], [-12.24, 0.61, 27.55], [-9.94, 1.69, 27.22], [-6.02, 0.62, 27.22], [-11.86, 2.64, 26.42], [-10.43, -0.35, 26.42], [-7.47, -0.07, 25.48], [-8.9, 2.92, 25.48], [-9.4, 0.88, 24.68], [-9.34, 5.03, 24.68], [-10.97, 3.04, 24.34], [-7.07, 1.96, 24.34], [-8.93, -1.13, 23.54], [-11.48, 0.99, 23.54], [-8.53, 1.26, 22.6], [-9.93, 4.26, 22.59], [-10.44, 2.22, 21.76], [-10.38, -1.85, 21.76], [-8.03, -0.75, 21.48], [-8.1, 3.28, 21.49], [-9.95, 0.2, 20.72], [-12.51, 2.27, 20.69], [-9.42, 2.53, 19.64], [-6.92, 0.42, 19.68], [-7.46, -1.64, 18.99], [-11.33, -0.63, 19.1], [-8.97, 0.41, 18.67], [-8.98, 4.53, 18.56], [-10.84, 1.36, 17.9], [-9.67, -1.63, 17.87]], "relaxed_positions_A": [[-9.92, 1.03, 7.33], [-7.94, 3.07, 7.9], [-11.9, 1.02, 9.91], [-9.92, 3.08, 10.43], [-11.92, 1.12, 13.1], [-9.87, 3.09, 13.59], [-10.02, 0.9, 15.79], [-8.07, 2.71, 16.13], [-9.92, 5.13, 7.33], [-7.94, -1.03, 7.9], [-11.9, -3.07, 9.91], [-9.92, -1.02, 10.43], [-11.9, -2.95, 13.01], [-9.94, -0.94, 13.63], [-9.72, 5.59, 15.8], [-7.56, -0.86, 16.1], [-5.95, 1.03, 7.33], [-3.98, 3.07, 7.9], [-7.93, 1.02, 9.91], [-5.95, 3.08, 10.43], [-7.96, 1.0, 12.92], [-5.94, 2.95, 13.52], [-5.77, 0.98, 15.55], [-3.78, 2.98, 16.12], [-5.95, 5.13, 7.33], [-3.98, -1.03, 7.9], [-7.93, 5.12, 9.91], [-5.95, -1.02, 10.43], [-7.98, 5.12, 13.01], [-5.96, -1.12, 13.46], [-6.19, 4.8, 15.53], [-4.25, 6.6, 15.96], [-1.99, 1.03, 7.33], [-0.01, 3.07, 7.9], [-3.97, 1.02, 9.91], [-1.99, 3.08, 10.43], [-3.96, 0.97, 12.95], [-2.0, 2.93, 13.44], [-2.3, 0.79, 15.68], [-0.09, 3.22, 15.62], [-1.99, 5.13, 7.33], [-0.01, 7.17, 7.9], [-3.97, 5.12, 9.91], [-1.99, 7.17, 10.43], [-3.99, 5.01, 12.83], [-2.04, 7.13, 13.49], [-2.0, 5.08, 15.36], [-0.26, 7.25, 16.2], [-13.89, -3.07, 7.33], [-11.91, -1.03, 7.9], [-0.0, 1.02, 9.91], [-13.89, -1.02, 10.43], [-15.83, -3.16, 12.96], [-13.87, -0.94, 13.62], [-13.97, -3.08, 16.11], [-12.29, -0.76, 16.3], [-13.89, 1.03, 7.33], [-11.91, 3.07, 7.9], [-0.0, 5.12, 9.91], [-13.89, 3.08, 10.43], [-15.78, 1.18, 12.9], [-13.84, 3.29, 13.7], [-13.76, 1.91, 16.07], [-11.41, 3.66, 16.05], [-13.44, -0.68, 31.2], [-10.8, -2.74, 31.2], [-15.31, 0.34, 30.45], [-15.29, -3.74, 30.45], [-12.88, -2.67, 30.21], [-12.99, 1.35, 30.2], [-14.84, -1.74, 29.48], [-13.4, 3.47, 29.48], [-14.34, 0.61, 28.45], [-11.83, -1.55, 28.45], [-12.32, 4.6, 27.67], [-0.33, 1.59, 27.67], [-13.89, -1.42, 27.34], [-9.98, -2.49, 27.34], [-15.81, -0.47, 26.55], [-14.38, -3.46, 26.54], [-11.43, 5.01, 25.61], [-12.85, -0.19, 25.61], [-13.36, -2.23, 24.81], [-13.29, 1.92, 24.81], [-14.92, -0.07, 24.47], [-11.02, -1.15, 24.47], [-12.88, 3.95, 23.67], [-15.43, -2.12, 23.67], [-12.47, -1.86, 22.72], [-13.9, 1.14, 22.71], [-14.41, -0.9, 21.9], [-14.35, 3.23, 21.89], [-12.0, 4.31, 21.58], [-12.07, 0.16, 21.6], [-13.93, -2.92, 20.87], [-0.57, 3.33, 20.68], [-13.51, -0.59, 19.75], [-10.87, -2.8, 19.78], [-11.44, 3.36, 19.06], [-15.31, -3.77, 19.24], [-12.95, -2.75, 18.86], [-13.01, 1.37, 18.71], [-14.86, -1.91, 18.07], [-13.62, 3.45, 17.98], [-1.54, 0.35, 31.2], [-14.77, 2.38, 31.2], [-3.41, 1.36, 30.45], [-3.39, 5.48, 30.45], [-0.98, 6.55, 30.21], [-1.09, 2.37, 30.2], [-2.94, -0.71, 29.48], [-1.5, 4.5, 29.48], [-2.44, 1.63, 28.45], [-15.79, 3.57, 28.45], [-0.42, 5.63, 27.67], [-4.3, 6.72, 27.67], [-1.99, -0.39, 27.34], [-13.94, 2.63, 27.34], [-3.91, 0.55, 26.55], [-2.48, 5.76, 26.54], [-15.39, 1.94, 25.61], [-0.95, 0.84, 25.61], [-1.46, 6.99, 24.81], [-1.39, 2.94, 24.81], [-3.03, 0.95, 24.47], [-14.99, 3.97, 24.47], [-0.99, 4.98, 23.67], [-3.53, 7.1, 23.67], [-0.58, 7.39, 22.74], [-1.99, 2.23, 22.73], [-2.51, 0.18, 21.98], [-2.43, 4.3, 21.89], [-0.12, 5.36, 21.58], [-0.18, 1.23, 21.62], [-2.06, 6.34, 20.87], [-4.56, 0.32, 20.85], [-1.58, 0.57, 19.91], [-14.88, 2.26, 19.77], [-15.41, 0.29, 18.75], [-3.38, 5.72, 19.02], [-1.1, 6.69, 18.91], [-1.19, 2.49, 18.62], [-2.77, -0.09, 17.93], [-1.69, 4.79, 17.78], [-5.5, 5.47, 31.2], [-2.87, 3.41, 31.2], [-7.38, -1.71, 30.45], [-7.36, 2.4, 30.45], [-4.95, 3.48, 30.21], [-5.06, -0.7, 30.2], [-6.91, 4.41, 29.48], [-5.47, 1.42, 29.48], [-6.4, -1.44, 28.45], [-3.9, 4.6, 28.45], [-4.39, 2.55, 27.67], [-8.26, 3.64, 27.67], [-5.96, 4.73, 27.34], [-2.05, 3.66, 27.34], [-7.88, 5.67, 26.55], [-6.45, 2.68, 26.54], [-3.5, 2.96, 25.61], [-4.92, 5.96, 25.61], [-5.42, 3.92, 24.81], [-5.36, -0.13, 24.81], [-6.99, 6.07, 24.47], [-3.09, 4.99, 24.47], [-4.95, 1.9, 23.67], [-7.5, 4.03, 23.67], [-4.54, 4.35, 22.72], [-5.98, -0.86, 22.73], [-6.48, 5.29, 21.91], [-6.42, 1.24, 21.91], [-4.05, 2.37, 21.61], [-4.17, 6.39, 21.57], [-5.99, 3.27, 20.83], [-8.51, 5.37, 20.75], [-5.51, 5.64, 19.78], [-2.94, 3.6, 19.71], [-3.56, 1.54, 19.17], [-7.33, 2.56, 19.03], [-5.05, 3.57, 18.83], [-4.99, -0.52, 18.84], [-6.77, 4.73, 17.86], [-5.62, 1.45, 17.92], [-9.47, 2.4, 31.2], [-6.84, 0.34, 31.2], [-11.34, 3.41, 30.45], [-11.32, -0.67, 30.45], [-8.91, 0.41, 30.21], [-9.02, 4.42, 30.2], [-10.87, 1.34, 29.48], [-9.43, -1.65, 29.48], [-10.37, 3.68, 28.45], [-7.86, 1.52, 28.45], [-8.35, -0.52, 27.67], [-12.23, 0.57, 27.67], [-9.92, 1.65, 27.34], [-6.01, 0.59, 27.34], [-11.84, 2.6, 26.55], [-10.41, -0.39, 26.54], [-7.46, -0.11, 25.61], [-8.89, 2.89, 25.61], [-9.39, 0.84, 24.81], [-9.32, 4.99, 24.81], [-10.96, 3.0, 24.47], [-7.06, 1.92, 24.47], [-8.92, -1.17, 23.67], [-11.46, 0.95, 23.67], [-8.53, 1.24, 22.71], [-9.92, 4.23, 22.71], [-10.44, 2.2, 21.86], [-10.37, -1.87, 21.87], [-8.03, -0.77, 21.57], [-8.1, 3.27, 21.58], [-9.95, 0.18, 20.81], [-12.52, 2.25, 20.77], [-9.44, 2.52, 19.72], [-6.93, 0.42, 19.76], [-7.46, -1.63, 19.06], [-11.35, -0.64, 19.17], [-9.0, 0.4, 18.78], [-8.98, 4.54, 18.66], [-10.85, 1.36, 17.98], [-9.69, -1.64, 17.97]], "largest_force_eV_per_A": 0.038}, "run_times": ["structure search with the learned potential PET-MAD and D3 (224 atoms): 374 s on 16 vCPUs (AMD EPYC).", "r²SCAN+rVV10 relaxation of a slab in our DFT code, 3 runs (64 to 224 atoms): 143 to 1,450 s each on 16 vCPUs (Intel Xeon).", "r²SCAN+rVV10 single point of a slab in our DFT code, 3 runs (64 to 224 atoms): 72 to 836 s each on 16 vCPUs (AMD EPYC, Intel Xeon)."]}